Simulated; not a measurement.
{"material": "amorphous SiO₂/largely crystalline HfO₂ with an oxide layer of 75% Zr and 25% Y", "family": "dipole layers between amorphous silica and largely crystalline hafnia", "design": {"dopant": "Y", "codopant": "Zr", "share": 75}, "added_cations_1e14_per_cm2": {"Y": 1.81, "Zr": 5.44}, "method": "Learned potentials made this structure. NEP89 quenched the two films, and PET-MAD relaxed them, and then, with every mass set to 25 u, melted the middle of the stack at 5000 K, held it at 3200 K for 4.5 ps, cooled it to 1400 K in 9 ps and then to 100 K, and relaxed it. r²SCAN at 500 eV (PAW, Γ point, dipole correction) then relaxed it for up to 12 steps, towards 0.12 eV/Å. Atoms tagged 0 stayed where the potentials put them, and those tagged 2 moved as one body. The undoped stacks' and crystalline oxides' values were calculated beforehand in the DFT code, with the same PAW files. A threshold shift is the vacuum step of a blank, which is the same stack with a layer of HfO₂, less this stack's.", "check_against_measurements": "This method missed its check: for six elements, differences between mean shifts were 0.32 V off, where 0.25 was allowed and predicting no change gives 0.44. That supports a large change's direction, and not its size. The other quantities are unchecked. Measured with Y alone, in other stacks: −0.14 V for 0.1 nm of its oxide, and −0.22 V for 0.7 nm (Zheng et al., IEEE Transactions on Electron Devices, 2022). No measured shift was compared for Zr.", "limits": "There is no silicon channel, gate metal or fixed charge, and the layer was put at the interface by hand. The potentials have no explicit long-range electrostatics. PET-MAD's energies favour large dipoles more than r²SCAN's do, so it probably exaggerates differences between layers. The slab's free faces can set its gap. The melt's height is fixed by an assumed volume for each oxide, which the added thickness mostly repeats.", "note": "This is one small glass. Its step scatters from glass to glass by 0.6 to 1.2 V, depending on the layer, so only the mean of many is a prediction. A state's shares are as the DFT code divides it among the atoms, and another division would give other shares.", "zero_of_the_shifts": "The blank only adds HfO₂ to HfO₂, which should shift nothing, yet its vacuum step lies 0.26 ± 0.05 V from that of the stack with no layer, for an unknown cause. So the zero of these shifts is unsure by about that much, and those from the blank were mostly more negative than the measured ones. This layer's mean shift is negative from the blank and positive from the stack with no layer, so the calculation doesn't show which way it moves a threshold.", "threshold_shift_of_all_cells_V": {"mean": -0.12, "standard_error": 0.061, "cells": 127, "mean_from_the_stack_with_no_layer": 0.141}, "r2SCAN": {"vacuum_step_hafnia_less_silica_eV": -0.79, "slab_gap_eV": 3.392, "highest_filled_state_shares": {"O": 0.96, "Si": 0.0, "Hf": 0.04, "Zr": 0.0, "Y": 0.0}, "lowest_empty_state_shares": {"O": 0.57, "Si": 0.42, "Hf": 0.0, "Zr": 0.0, "Y": 0.0}, "threshold_shift_V": -1.051, "largest_force_left_eV_per_angstrom": 0.089, "dopants": {"Y": {"effective_coordination_number": 5.62, "oxygen_bond_angstrom": 2.276, "share_of_its_oxygens_on_Si": 0.33, "share_of_its_oxygens_on_Hf": 0.83}, "Zr": {"effective_coordination_number": 4.92, "oxygen_bond_angstrom": 2.061, "share_of_its_oxygens_on_Si": 0.26, "share_of_its_oxygens_on_Hf": 0.78}}, "Si_O_Si_bridges": 40, "oxygens_on_one_Si": 15, "O_O_bonds": 0}, "structure_from_the_learned_potentials": {"cell_angstrom": [10.5, 10.5, 29.0], "elements": "O Si O Si O O Si Si O Si O Si O O O O Si O O O O Si Si O O O Si O O O O O Si O O O O Si O O O O Si O O Si Si Si O O O Si O O Si O O O O O O Si Si O O O O O Si Si Si Si O Hf O O Hf O O O Hf Hf O O O Hf O Hf O Hf O O Hf O O O O Hf O O O O O Hf Hf O O Hf Hf O O Hf Hf O Hf O O Hf O O O O O O O O Hf O Hf O Hf O O O O O O Hf O O O Hf Hf Hf O Zr O O Zr Y Zr O O Zr Zr Zr O O Y O O O O O O O O", "tags": "00111000011111000101011110011001010101110110101111110011011000000000001111222222211212111121222212111111212122222222212111122221112212121111211111111111111111111111111", "positions_angstrom": [[10.264, 2.8, 5.312], [2.263, 7.018, 6.857], [2.919, 4.483, 13.316], [6.718, 9.527, 13.046], [3.927, 8.397, 10.411], [3.798, 2.827, 8.102], [10.419, 5.594, 7.352], [8.931, 3.667, 5.821], [3.517, 6.931, 5.854], [4.143, 9.83, 11.155], [5.85, 2.413, 9.854], [6.313, 3.137, 11.249], [7.581, 4.105, 10.953], [3.997, 0.59, 10.083], [2.628, 7.058, 8.437], [5.298, 7.05, 7.678], [6.586, 6.3, 8.27], [7.962, 8.774, 12.387], [7.691, 7.498, 8.335], [8.834, 6.56, 10.491], [1.378, 5.684, 6.674], [1.874, 9.906, 13.416], [8.054, 1.65, 13.266], [9.303, 2.294, 9.787], [0.506, 0.438, 10.689], [4.754, 1.205, 6.16], [3.985, 2.627, 6.497], [5.576, 9.904, 11.937], [0.052, 5.901, 12.653], [5.816, 10.239, 8.131], [1.142, 0.468, 5.943], [2.96, 10.019, 12.234], [9.658, 3.0, 8.382], [1.329, 0.845, 13.875], [2.437, 2.69, 5.949], [4.007, 0.732, 16.341], [10.167, 6.987, 8.129], [7.475, 5.728, 10.98], [5.102, 3.899, 12.024], [6.0, 8.78, 14.327], [7.506, 3.908, 5.035], [1.341, 8.387, 10.401], [4.803, 1.507, 9.021], [3.308, 9.922, 7.253], [0.772, 3.054, 11.369], [5.055, 7.336, 6.09], [0.473, 9.608, 9.792], [9.053, 7.533, 9.169], [6.338, 5.937, 9.827], [9.352, 1.447, 12.329], [9.46, 8.998, 9.697], [4.401, 3.911, 13.521], [1.452, 8.335, 6.349], [1.031, 9.946, 8.349], [2.636, 7.459, 10.006], [6.154, 1.979, 16.014], [5.306, 8.948, 5.867], [2.475, 6.087, 10.83], [7.226, 6.197, 12.474], [5.923, 6.235, 5.225], [10.247, 4.506, 8.535], [1.723, 9.815, 6.927], [6.281, 4.722, 5.796], [6.855, 5.044, 7.285], [4.933, 3.802, 5.868], [8.547, 2.899, 7.204], [9.44, 5.187, 6.131], [0.447, 2.175, 7.797], [0.943, 2.064, 6.228], [4.836, 10.209, 6.825], [4.554, 2.127, 15.705], [10.268, 1.845, 11.042], [0.859, 3.466, 15.143], [2.373, 5.723, 19.66], [0.622, 6.282, 23.902], [0.617, 8.724, 23.963], [9.371, 2.336, 23.541], [2.368, 6.332, 21.943], [4.117, 6.281, 23.9], [2.369, 1.084, 21.959], [2.368, 7.578, 23.532], [7.654, 3.174, 16.542], [0.709, 6.965, 16.081], [9.368, 9.056, 22.15], [5.549, 6.209, 18.624], [5.871, 2.336, 23.541], [4.98, 7.138, 15.973], [5.969, 4.066, 19.405], [8.582, 10.143, 18.646], [4.447, 9.082, 15.927], [5.865, 6.336, 21.942], [5.383, 2.144, 19.257], [0.621, 4.919, 22.425], [2.369, 3.802, 22.144], [7.62, 8.724, 23.965], [0.619, 3.481, 23.96], [0.778, 10.436, 20.303], [9.368, 7.58, 23.533], [7.57, 4.81, 20.375], [10.134, 10.073, 15.595], [10.299, 4.446, 17.507], [5.965, 4.139, 17.395], [5.866, 9.696, 17.254], [9.385, 4.336, 19.45], [4.119, 10.171, 22.441], [4.182, 4.819, 20.34], [9.372, 6.332, 21.946], [4.561, 5.398, 16.819], [7.62, 10.172, 22.443], [5.87, 3.807, 22.146], [7.62, 1.039, 23.918], [2.369, 2.334, 23.541], [0.619, 10.171, 22.442], [9.373, 3.802, 22.142], [7.622, 4.918, 22.422], [0.622, 1.037, 23.918], [4.117, 8.722, 23.961], [10.144, 0.799, 18.379], [4.12, 1.036, 23.917], [7.948, 5.066, 15.837], [7.452, 8.159, 20.062], [7.952, 3.213, 18.525], [0.593, 9.485, 18.028], [5.87, 9.06, 22.154], [7.622, 3.481, 23.956], [5.87, 1.088, 21.959], [5.868, 7.578, 23.532], [2.694, 9.244, 14.73], [9.435, 6.222, 16.604], [3.008, 8.861, 17.354], [4.119, 4.918, 22.424], [2.368, 9.057, 22.15], [1.011, 1.691, 17.008], [9.37, 1.083, 21.96], [0.933, 7.493, 19.556], [7.617, 6.284, 23.896], [3.484, 7.432, 19.847], [4.753, 0.501, 18.487], [10.442, 2.376, 19.602], [8.948, 1.514, 16.787], [4.118, 3.479, 23.957], [1.851, 2.022, 20.138], [0.039, 1.67, 15.165], [5.563, 7.564, 20.078], [7.46, 0.257, 13.908], [1.649, 3.68, 16.953], [4.383, 2.372, 14.101], [5.183, 4.846, 14.626], [9.568, 7.619, 12.928], [6.702, 6.494, 14.497], [1.126, 8.842, 16.168], [3.706, 3.385, 16.382], [2.733, 5.583, 17.607], [1.499, 4.815, 12.007], [2.236, 9.036, 19.382], [9.26, 8.173, 19.196], [8.609, 2.51, 14.517], [2.337, 3.519, 18.998], [7.974, 9.951, 16.416], [0.638, 4.909, 20.369], [8.809, 7.272, 14.688], [2.814, 0.734, 18.997], [6.828, 2.078, 12.337], [8.766, 8.06, 17.187], [9.085, 6.201, 18.676], [4.592, 9.611, 19.961], [0.653, 8.835, 13.216]]}, "structure_after_r2SCAN": {"cell_angstrom": [10.5, 10.5, 29.0], "elements": "O Si O Si O O Si Si O Si O Si O O O O Si O O O O Si Si O O O Si O O O O O Si O O O O Si O O O O Si O O Si Si Si O O O Si O O Si O O O O O O Si Si O O O O O Si Si Si Si O Hf O O Hf O O O Hf Hf O O O Hf O Hf O Hf O O Hf O O O O Hf O O O O O Hf Hf O O Hf Hf O O Hf Hf O Hf O O Hf O O O O O O O O Hf O Hf O Hf O O O O O O Hf O O O Hf Hf Hf O Zr O O Zr Y Zr O O Zr Zr Zr O O Y O O O O O O O O", "tags": "00111000011111000101011110011001010101110110101111110011011000000000001111222222211212111121222212111111212122222222212111122221112212121111211111111111111111111111111", "positions_angstrom": [[10.264, 2.8, 5.312], [2.263, 7.018, 6.857], [2.923, 4.429, 13.242], [6.678, 9.469, 12.955], [3.914, 8.352, 10.375], [3.798, 2.827, 8.102], [10.419, 5.594, 7.352], [8.931, 3.667, 5.821], [3.517, 6.931, 5.854], [4.102, 9.802, 11.092], [5.897, 2.377, 9.715], [6.314, 3.093, 11.118], [7.598, 4.057, 10.86], [3.985, 0.573, 10.035], [2.628, 7.058, 8.437], [5.298, 7.05, 7.678], [6.586, 6.3, 8.27], [7.88, 8.706, 12.24], [7.691, 7.498, 8.335], [8.855, 6.522, 10.452], [1.378, 5.684, 6.674], [1.792, 9.788, 13.286], [7.987, 1.612, 13.152], [9.292, 2.256, 9.762], [0.498, 0.402, 10.685], [4.754, 1.205, 6.16], [3.985, 2.627, 6.497], [5.513, 9.879, 11.893], [-0.017, 5.81, 12.632], [5.816, 10.239, 8.131], [1.142, 0.468, 5.943], [2.881, 9.971, 12.119], [9.658, 3.0, 8.382], [1.261, 0.716, 13.77], [2.437, 2.69, 5.949], [3.881, 0.589, 16.128], [10.167, 6.987, 8.129], [7.501, 5.674, 10.93], [5.088, 3.84, 11.876], [5.994, 8.725, 14.255], [7.506, 3.908, 5.035], [1.314, 8.345, 10.37], [4.805, 1.465, 8.968], [3.308, 9.922, 7.253], [0.794, 3.01, 11.287], [5.055, 7.336, 6.09], [0.464, 9.582, 9.782], [9.053, 7.534, 9.158], [6.336, 5.928, 9.82], [9.362, 1.445, 12.315], [9.445, 8.999, 9.68], [4.39, 3.8, 13.377], [1.452, 8.335, 6.349], [1.031, 9.946, 8.349], [2.612, 7.421, 10.008], [6.041, 1.826, 15.822], [5.306, 8.948, 5.867], [2.44, 6.049, 10.824], [7.315, 6.122, 12.432], [5.923, 6.235, 5.225], [10.247, 4.506, 8.535], [1.723, 9.815, 6.927], [6.281, 4.722, 5.796], [6.855, 5.044, 7.285], [4.933, 3.802, 5.868], [8.547, 2.899, 7.204], [9.44, 5.187, 6.131], [0.447, 2.175, 7.797], [0.943, 2.064, 6.228], [4.836, 10.209, 6.825], [4.447, 1.98, 15.502], [10.268, 1.812, 11.01], [0.748, 3.342, 14.907], [2.246, 5.556, 19.44], [0.489, 6.057, 23.66], [0.484, 8.498, 23.721], [9.239, 2.11, 23.298], [2.235, 6.106, 21.701], [3.985, 6.056, 23.658], [2.236, 0.858, 21.717], [2.235, 7.352, 23.29], [7.522, 3.04, 16.36], [0.606, 6.814, 15.904], [9.235, 8.831, 21.908], [5.434, 6.059, 18.409], [5.738, 2.11, 23.299], [4.835, 6.986, 15.753], [5.847, 3.867, 19.213], [8.492, 9.98, 18.456], [4.341, 8.928, 15.775], [5.733, 6.11, 21.7], [5.248, 1.955, 19.064], [0.488, 4.693, 22.183], [2.236, 3.576, 21.902], [7.487, 8.499, 23.723], [0.486, 3.255, 23.718], [0.621, 10.238, 20.086], [9.236, 7.354, 23.291], [7.446, 4.634, 20.151], [10.031, 9.94, 15.471], [10.165, 4.275, 17.294], [5.814, 3.949, 17.217], [5.724, 9.543, 17.123], [9.262, 4.146, 19.243], [3.986, 9.945, 22.199], [4.049, 4.622, 20.1], [9.239, 6.106, 21.704], [4.451, 5.257, 16.646], [7.487, 9.946, 22.201], [5.738, 3.581, 21.904], [7.488, 0.813, 23.676], [2.237, 2.108, 23.299], [0.486, 9.945, 22.2], [9.24, 3.576, 21.9], [7.49, 4.693, 22.18], [0.49, 0.811, 23.676], [3.984, 8.497, 23.719], [10.062, 0.603, 18.144], [3.988, 0.811, 23.675], [7.814, 4.984, 15.734], [7.323, 8.016, 19.897], [7.815, 3.038, 18.334], [0.502, 9.283, 17.836], [5.737, 8.835, 21.912], [7.49, 3.255, 23.714], [5.737, 0.862, 21.717], [5.736, 7.353, 23.29], [2.618, 9.069, 14.555], [9.333, 6.091, 16.466], [2.911, 8.718, 17.182], [3.986, 4.692, 22.182], [2.235, 8.831, 21.908], [0.898, 1.566, 16.776], [9.237, 0.857, 21.718], [0.813, 7.327, 19.417], [7.484, 6.058, 23.654], [3.374, 7.246, 19.631], [4.574, 0.349, 18.299], [10.315, 2.187, 19.366], [8.818, 1.362, 16.583], [3.986, 3.254, 23.715], [1.711, 1.899, 19.936], [-0.088, 1.553, 14.984], [5.435, 7.405, 19.874], [7.444, 0.201, 13.78], [1.535, 3.554, 16.724], [4.327, 2.24, 13.888], [5.202, 4.676, 14.488], [9.453, 7.511, 12.826], [6.626, 6.397, 14.423], [1.022, 8.686, 15.976], [3.587, 3.241, 16.147], [2.606, 5.429, 17.384], [1.456, 4.762, 11.994], [2.114, 8.868, 19.216], [9.147, 8.015, 19.058], [8.464, 2.514, 14.39], [2.215, 3.347, 18.752], [7.844, 9.785, 16.255], [0.532, 4.68, 20.139], [8.707, 7.221, 14.588], [2.634, 0.59, 18.787], [6.802, 1.987, 12.162], [8.604, 7.89, 17.06], [9.018, 6.042, 18.53], [4.396, 9.466, 19.795], [0.56, 8.734, 13.077]]}, "run_times": ["melt and quench of 2 cells with the learned potential PET-MAD, 64 runs (167 atoms): 2,131 to 6,857 s each on 4 vCPUs (AMD EPYC, Intel Xeon).", "r²SCAN relaxation, 127 runs (167 atoms): 118 to 1,053 s each on 16 vCPUs (AMD EPYC, Intel Xeon).", "HSE06 single point, 4 runs (167 atoms): 379 to 1,100 s each on 16 vCPUs (AMD EPYC)."]}